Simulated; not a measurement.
{"material": "amorphous Ti₃₆Ge₃₁Hf₂₆La₇ oxide", "family": "optical oxide films and glasses", "design": {"base": "Ti", "second": "Hf", "second_percent": 26, "third": "Ge", "third_percent": 31, "fourth": "La", "fourth_percent": 7}, "nominal_atomic_percent": {"Ge": 10.46, "Hf": 8.77, "La": 2.36, "O": 66.27, "Ti": 12.14}, "method": "One cell of this glass, which learned potentials quenched from the melt and DFT then relaxed. One cell's values scatter about the glass's. Springs kept the hot anions from pairing. So fast a quench leaves more disorder than a real glass has, and the composition may really crystallise or unmix. VASP then calculated the cells in r²SCAN+rVV10 at one k-point, without spin. A learned potential proposes how the ions follow a strain or a field, and directions in which it slides are pinned. That can leave one cell's modulus a fifth too high. The moduli are Voigt's averages, an upper bound. Neighbours are counted within 1.32 times the cation's usual distance to its three nearest anions, and their means are over the cations. The mean bond length averages each kind of bond's median. The formation energy is from the elements' crystals and molecules, with no correction. The electrons' responses are plain r²SCAN's. The spectrum is of independent electrons on a finer mesh, with the empty bands raised by HSE06's shift. Tauc's line is fitted where α is 30,000 to 200,000 per cm, and no gap is given where it ends well below the cells' lowest transitions. The index is at 633 nm, from ε∞ in a finite field, with that spectrum's dispersion.", "check_against_measurements": {"summary": "Against measurements on dense films and bulk glasses of oxides and oxynitrides, this method's mean error, and its root-mean-square error in a change, were: density 1% low and 5% (45 cases); Young's modulus 18% low and 21% (29 cases); index 1% high and 3% (34 cases); dielectric constant κ 3% low and 37% (76 cases); Tauc gap 13% low and 23% (31 cases, and 1 with no value). Over amorphous materials of all sorts, they were 1% high and 2% for 50 bond lengths, and 1% high and 13% for 53 coordination numbers. No formation energy or thermal conductivity was compared.", "properties": {"density": {"bar": "met", "least_change_taken_as_resolved": "12%"}, "Young's modulus": {"bar": "missed, with an error in a change of 21% (23% among films), against a bar of 11% and 64% for predicting no change", "least_change_taken_as_resolved": "26%"}, "refractive index": {"bar": "missed, with an error in a change of 4.1% among films, against a bar of 3.5% and 19% for predicting no change", "least_change_taken_as_resolved": "7%"}, "dielectric constant κ": {"bar": "missed, with an error in a change of 37% (45% among films), against a bar of 15% and 90% for predicting no change", "least_change_taken_as_resolved": "57%"}, "Tauc gap": {"bar": "missed, with an error in a change of 23%, against a bar of 9% and 39% for predicting no change", "least_change_taken_as_resolved": "26%"}, "mean bond length": {"bar": "missed, with an error in a change of 2.7% among films, against a bar of 2% and 22% for predicting no change", "least_change_taken_as_resolved": "4%"}, "mean coordination number": {"bar": "missed, with an error in a change of 13% (15% among films), against a bar of 10% and 69% for predicting no change", "least_change_taken_as_resolved": "17%"}}}, "atoms_in_the_cell": {"Ge": 10, "Hf": 9, "La": 2, "O": 65, "Ti": 12}, "density_g_per_cm3": 5.606, "youngs_modulus_gpa": 102.537, "mean_coordination": 5.515, "mean_bond_length_angstrom": 1.991, "formation_energy_ev_per_atom": -2.966, "static_dielectric_constant": 17.786, "refractive_index": 2.058, "tauc_gap_ev": 4.602, "bulk_modulus_gpa": 92.858, "shear_modulus_gpa": 38.959, "electronic_dielectric_constant": 4.08, "hse06_gap_between_levels_at_gamma_ev": 4.43, "failures": [], "structure_from_the_learned_potential": {"cubic_cell_side_angstrom": 10.791, "positions_angstrom": {"Ge": [[3.056, 6.556, 5.014], [1.966, 9.049, 6.099], [5.725, 1.712, 4.937], [7.292, 2.049, 10.402], [0.939, 4.298, 2.936], [4.752, 9.426, 1.323], [10.66, 0.276, 7.08], [7.537, 9.079, 0.116], [7.332, 3.723, 3.181], [6.869, 6.216, 2.075]], "Hf": [[6.485, 5.712, 5.769], [6.32, 6.877, 9.317], [7.597, 10.497, 7.483], [3.315, 6.165, 1.672], [10.79, 10.304, 10.239], [10.768, 5.817, 5.625], [2.57, 8.225, 9.721], [10.409, 1.839, 1.717], [9.505, 8.078, 8.384]], "La": [[9.411, 4.573, 8.486], [10.059, 6.876, 1.434]], "O": [[1.974, 4.991, 5.375], [5.842, 9.674, 6.766], [6.51, 7.611, 4.975], [5.349, 8.822, 2.84], [1.62, 6.817, 0.611], [9.322, 8.703, 10.582], [4.952, 0.233, 4.544], [10.461, 6.561, 7.423], [7.308, 4.276, 6.922], [8.703, 6.296, 5.434], [9.521, 1.074, 3.483], [3.708, 8.131, 0.748], [2.225, 6.432, 8.845], [0.634, 1.264, 5.704], [7.662, 3.296, 9.206], [2.597, 4.494, 2.617], [1.613, 1.188, 2.375], [0.959, 0.769, 8.383], [5.177, 3.109, 5.888], [5.227, 5.918, 1.757], [0.513, 2.836, 3.859], [7.742, 4.625, 1.7], [7.101, 7.299, 0.461], [6.378, 2.266, 3.386], [3.911, 8.155, 5.574], [6.757, 1.34, 6.368], [4.346, 5.448, 5.598], [1.532, 7.384, 5.628], [7.523, 9.837, 4.324], [4.981, 3.099, 8.518], [10.321, 3.916, 6.222], [2.253, 10.231, 4.819], [0.068, 5.727, 3.507], [6.481, 5.104, 3.85], [7.391, 8.946, 9.036], [10.402, 5.835, 10.215], [6.959, 1.001, 8.955], [5.763, 6.835, 7.34], [9.813, 8.702, 3.774], [2.961, 7.041, 3.373], [3.171, 2.063, 10.219], [5.894, 9.821, 0.081], [0.592, 8.609, 9.265], [2.862, 9.102, 7.66], [10.348, 10.448, 1.463], [5.642, 5.177, 9.928], [5.826, 2.593, 0.395], [8.556, 8.797, 6.633], [2.624, 2.941, 7.381], [7.833, 9.889, 1.658], [8.189, 6.536, 8.729], [8.67, 1.792, 0.62], [0.684, 1.464, 10.767], [3.133, 4.695, 0.009], [3.094, 2.342, 4.668], [9.525, 10.378, 8.516], [4.587, 8.093, 9.127], [0.054, 3.838, 1.484], [8.086, 7.164, 2.857], [9.171, 1.116, 6.551], [8.681, 3.44, 4.227], [3.937, 0.153, 1.586], [0.852, 3.777, 9.188], [0.301, 9.442, 6.603], [2.054, 10.091, 10.651]], "Ti": [[9.061, 10.163, 2.926], [4.692, 8.416, 7.286], [6.506, 2.786, 7.674], [3.304, 3.68, 5.895], [2.522, 0.855, 0.742], [8.373, 8.029, 4.822], [1.843, 1.133, 4.269], [1.453, 5.413, 10.052], [4.668, 3.696, 10.23], [9.88, 2.449, 5.156], [1.831, 2.313, 8.937], [5.757, 9.34, 4.504]]}}, "structure_relaxed_by_dft": {"cubic_cell_side_angstrom": 10.777, "positions_angstrom": {"Ge": [[3.042, 6.544, 4.995], [1.974, 9.029, 6.093], [5.716, 1.721, 4.918], [7.279, 2.035, 10.4], [0.959, 4.3, 2.947], [4.744, 9.4, 1.332], [10.649, 0.273, 7.071], [7.53, 9.071, 0.124], [7.323, 3.723, 3.146], [6.842, 6.228, 2.094]], "Hf": [[6.469, 5.695, 5.765], [6.318, 6.875, 9.308], [7.59, 10.482, 7.469], [3.301, 6.152, 1.655], [0.001, 10.29, 10.231], [10.746, 5.809, 5.61], [2.567, 8.231, 9.685], [10.405, 1.854, 1.73], [9.499, 8.059, 8.378]], "La": [[9.397, 4.556, 8.452], [10.012, 6.805, 1.422]], "O": [[1.963, 4.969, 5.347], [5.843, 9.656, 6.738], [6.491, 7.602, 4.986], [5.368, 8.772, 2.832], [1.594, 6.781, 0.622], [9.32, 8.694, 10.57], [4.944, 0.234, 4.534], [10.444, 6.542, 7.407], [7.302, 4.274, 6.926], [8.686, 6.287, 5.417], [9.527, 1.072, 3.5], [3.684, 8.117, 0.74], [2.242, 6.423, 8.83], [0.63, 1.26, 5.693], [7.65, 3.285, 9.201], [2.625, 4.482, 2.633], [1.603, 1.197, 2.374], [0.964, 0.778, 8.375], [5.19, 3.142, 5.857], [5.214, 5.892, 1.721], [0.517, 2.833, 3.863], [7.753, 4.652, 1.683], [7.099, 7.287, 0.467], [6.363, 2.265, 3.357], [3.879, 8.156, 5.578], [6.731, 1.338, 6.366], [4.336, 5.447, 5.592], [1.517, 7.364, 5.617], [7.509, 9.834, 4.329], [4.966, 3.075, 8.511], [10.304, 3.91, 6.211], [2.263, 10.219, 4.815], [0.065, 5.728, 3.499], [6.476, 5.116, 3.825], [7.39, 8.936, 9.022], [10.381, 5.842, 10.165], [6.959, 0.991, 8.946], [5.753, 6.822, 7.332], [9.809, 8.704, 3.8], [2.978, 7.043, 3.357], [3.163, 2.059, 10.208], [5.879, 9.802, 0.083], [0.593, 8.588, 9.255], [2.856, 9.095, 7.669], [10.335, 10.446, 1.476], [5.619, 5.172, 9.893], [5.809, 2.594, 0.404], [8.542, 8.781, 6.63], [2.623, 2.949, 7.362], [7.82, 9.871, 1.673], [8.178, 6.519, 8.717], [8.654, 1.792, 0.647], [0.677, 1.459, 10.767], [3.114, 4.681, 0.01], [3.106, 2.329, 4.656], [9.521, 10.364, 8.507], [4.595, 8.094, 9.114], [0.069, 3.852, 1.481], [8.071, 7.184, 2.868], [9.154, 1.129, 6.553], [8.661, 3.434, 4.213], [3.921, 0.141, 1.604], [0.848, 3.767, 9.177], [0.306, 9.419, 6.603], [2.051, 10.079, 10.638]], "Ti": [[9.074, 10.148, 2.925], [4.697, 8.405, 7.281], [6.496, 2.785, 7.668], [3.302, 3.676, 5.869], [2.52, 0.854, 0.748], [8.355, 8.023, 4.817], [1.844, 1.126, 4.262], [1.444, 5.413, 10.03], [4.656, 3.698, 10.223], [9.861, 2.441, 5.147], [1.842, 2.316, 8.915], [5.753, 9.33, 4.501]]}}, "run_times": ["melt and quench on the learned potential PET-MAD-S 1.6, 6 runs (98 to 104 atoms): 4,741 to 8,327 s each on 4 vCPUs (AMD EPYC).", "r²SCAN+rVV10 relaxation in VASP, 6 runs (98 to 104 atoms): 519 to 2,314 s each on 16 vCPUs (AMD EPYC, Intel Xeon).", "r²SCAN response to a field in VASP, 4 runs (98 to 101 atoms): 1,514 to 3,160 s each on 16 vCPUs (AMD EPYC, Intel Xeon).", "r²SCAN+rVV10 force constants in VASP, 4 runs (98 to 101 atoms): 1,145 to 2,871 s each on 16 vCPUs (AMD EPYC, Intel Xeon).", "r²SCAN+rVV10 elastic constants in VASP, 6 runs (98 to 104 atoms): 1,862 to 3,200 s each on 16 vCPUs (AMD EPYC, Intel Xeon).", "HSE06 levels in VASP, 4 runs (98 to 101 atoms): 229 to 468 s each on 16 vCPUs (AMD EPYC, Intel Xeon).", "r²SCAN optical spectrum in VASP, 4 runs (98 to 101 atoms): 618 to 903 s each on 16 vCPUs (AMD EPYC, Intel Xeon)."]}